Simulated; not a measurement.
{"step": "Ti(NH3)I4* → Ti(NH3)I3* + I*", "face": "TiN(100)", "about": "Part of a network of reactions for the thermal atomic layer deposition of TiN on itself. The slab was cut from the crystal at rev-vdW-DF2's lattice (a = 4.230 Å), and is 6.4 Å thick, with its lowest 50% of atoms held and N and Ti outermost. In rev-vdW-DF2 it had the lowest surface energy of 6 endings with the film's own formula, of 6 low-index faces that aren't polar, each in its smallest cell. In rev-vdW-DF2's tests of this slab with Cl, CO and an adatom, a finer k-mesh than the energies' moved an energy of adsorption by up to 0.03 eV (1.4%), a wider cell (where the site was the same) by 0.010 eV (0.5%), and more held layers by 0.12 eV (6.2%), where the percentages are of those energies' mean size. Its low work function can bring the program's warning of density in the vacuum, but 7.5 Å more vacuum moved the energies of NH₃, NH₂ and Br by under 0.001 eV (0.1% of their binding). Vibrations are taken on a rigid slab, so by the reduced mass the stretch of a bond to one of its N, other than H's, can be a quarter or more too low.", "method": "Plane-wave PAW DFT in our DFT code. rev-vdW-DF2 made the structures and vibrations, from starts that learned potentials proposed, and r²SCAN+rVV10, optB88-vdW and RPBE are single points on those structures. optB88-vdW is close kin to rev-vdW-DF2, so their agreement shows little, and RPBE has no dispersion, so it binds large fragments too weakly. A star marks what is adsorbed. Each fragment is alone in its cell on a clean face, where a film that grows is crowded and rough. Energies are electronic, with no zero-point energy unless they say so. The slab is Ti48N48, with its lowest 48 atoms held, in a cell of 1.07 nm² by 25 Å, with a dipole correction. Its k-mesh is 2×2 shifted for structures and 3×3 for energies, which are extrapolated from a Gaussian smearing of 0.2 eV. Each energy had a search for lower electronic states. rev-vdW-DF2's also tested for a magnet, and the other methods have spin only where it found one. Wavenumbers are with the slab held still, so by the reduced mass the stretch of a bond to one of its atoms is too low, by up to about half where that atom is much the lighter. Reactants and products are each at their lowest found, and apart, from runs that aren't among those timed here. Atoms count as bonded within 1.22 times the sum of their covalent radii plus 0.1 Å, and hollows of different stacking aren't told apart.", "search": "The learned potential PET-MAD began 18 scans and 40 guesses with the bonds half made, and refined the lowest, which it also tried at 24 other places. Another learned potential climbed from 32 copies of the lowest tops. DFT tried 2 of the lowest paths, and a lower one may exist. Moves between sites and conformers are taken to be faster than the step. One calculator jumped between all these structures, which is the likely cause of any warning on its trajectory's energy.", "known_errors": ["Against 15 barriers of small molecules on Ru, Rh, Ir and NiAl, derived from measurements (three are those of functionals that match molecular beams, one of them RPBE), the mean absolute error was 0.41 eV (46% of the mean size) in rev-vdW-DF2, 0.50 (55%) in r²SCAN+rVV10, 0.35 (39%) in optB88-vdW and 0.16 (18%) in RPBE. On average rev-vdW-DF2 put the 7 from the gas 0.56 eV (77%) too low, the 5 splittings on the surface 0.29 eV (31%) too low and the 3 recombinations 0.28 eV (22%) too high. In rev-vdW-DF2, 29 differences between them of over 0.2 eV (0.87 on average) were 58% off, and 86% had the right sign. So rev-vdW-DF2 missed our pass mark (0.2 eV and 25%, with differences under 50% off and 85% right in sign). RPBE met it. Trends between faces are barely tested. No measured case had a halogen, a precursor or a large ligand, or was on Mo or a silicide.", "In all 26 whole reactions that were checked against tabulated enthalpies (of metal halides, carbonyls and RuO₄), all four methods put the way from the gaseous precursor to the film too far uphill, by a mean 1.6 to 1.9 eV a molecule (47% to 57% of the mean size). Their spread doesn't show this error, and how it's shared among the steps is unknown.", "A random 162 steps were searched again on PET-MAD alone, about three times as hard and from another seed. In rev-vdW-DF2 its top was over 0.1 eV lower (about 14% of a typical barrier) in 24, and that much higher in 11. Only 10 of the lower ones were converged saddles that lead to the products, and those were at most 0.5 eV lower.", "As a test of the program alone, VASP made r²SCAN+rVV10 single points on the same structures for 1099 steps of smaller fragments without spin. Its barriers differed from our DFT code's by a mean 0.004 eV (0.6% of their mean size), and by at most 0.03."], "outcome": "The top is a saddle that was converged on DFT's forces, with a negative curvature along its mode. DFT relaxations from its two sides gave the structures before and after it. Those could stop at 0.05 eV/Å, so either may be a shelf and no true minimum.", "top_above_the_reactants_eV": {"rev-vdW-DF2": 0.51, "r²SCAN+rVV10": 0.5, "optB88-vdW": 0.48, "RPBE": 0.44, "range": "0.07 eV, 15% of their mean size (0.03 eV without RPBE)"}, "reaction_energy_eV": {"rev-vdW-DF2": 0.21, "r²SCAN+rVV10": 0.18, "optB88-vdW": 0.2, "RPBE": 0.1, "range": "0.11 eV, 64% of their mean size (0.03 eV without RPBE)", "signs": "agree"}, "rates": {"about": "By transition-state theory, at kT/h over the highest in free energy of the top and the two sides, with no tunnelling, diffusion or count of equivalent paths. Where two fragments meet, a constant is per site, and is to be multiplied by both coverages. The adsorbate's atoms vibrate harmonically on a rigid slab, with imaginary modes and those under 50 cm⁻¹ raised to that, which understates the entropy of what is loosely bound.", "°C": [200, 300, 400], "forward": {"rev-vdW-DF2_zero_point_change_to_the_top_eV": 0.0, "rev-vdW-DF2_prefactor_over_the_top_at_300_°C_per_s": "2.0e+12", "log10_rate_constant_per_s": {"rev-vdW-DF2": [6.9, 7.9, 8.5], "r²SCAN+rVV10": [7.0, 7.9, 8.6], "optB88-vdW": [7.2, 8.1, 8.7], "RPBE": [7.6, 8.5, 9.0], "range": [0.7, 0.6, 0.5], "range_without_RPBE": [0.3, 0.2, 0.2]}}, "backward": {"rev-vdW-DF2_zero_point_change_to_the_top_eV": 0.01, "rev-vdW-DF2_prefactor_over_the_top_at_300_°C_per_s": "2.2e+12", "log10_rate_constant_per_s": {"rev-vdW-DF2": [9.1, 9.7, 10.1], "r²SCAN+rVV10": [8.7, 9.4, 9.8], "optB88-vdW": [9.2, 9.8, 10.2], "RPBE": [8.6, 9.3, 9.7], "range": [0.6, 0.5, 0.5], "range_without_RPBE": [0.5, 0.4, 0.4]}}}, "in_rev-vdW-DF2": {"apart": {"Ti(NH3)I4*": "Ti to 1 N and 4 Ti; I to 1 Ti (×4)", "Ti(NH3)I3*": "Ti to 1 N and 4 Ti; I to 1 Ti (×3); N to 1 Ti", "I*": "I to 1 Ti"}, "along_the_path": {"before": {"eV_against_the_top_on_the_structures_mesh": -0.51, "parting_Ti1–I2_Å": 2.83, "bonded": "Ti to 1 N and 4 Ti; I to 1 Ti (×4)"}, "top": {"eV_against_the_top_on_the_structures_mesh": 0.0, "parting_Ti1–I2_Å": 4.12, "bonded": "Ti to 1 N and 4 Ti; I to 1 Ti (×4)"}, "after": {"eV_against_the_top_on_the_structures_mesh": -0.4, "parting_Ti1–I2_Å": 5.3, "bonded": "Ti to 1 N and 4 Ti; I to 1 Ti (×4)"}}, "at_the_top": {"bonds_to_the_slab_Å": {"Ti1–N(s)": [2.03], "Ti1–Ti(s)": [3.09, 3.11, 3.16, 3.2], "I2–Ti(s)": [2.91], "I3–Ti(s)": [2.88], "I4–Ti(s)": [2.87], "I5–Ti(s)": [2.91]}, "own_bonds_Å": {"Ti1–I3": 2.82, "Ti1–I4": 2.81, "Ti1–I5": 2.74, "Ti1–N6": 2.28, "N6–H7": 1.03, "N6–H8": 1.02, "N6–H9": 1.03}, "bader_charge_e": -0.75, "bader_charges_e": {"Ti1": 1.48, "I2": -0.6, "I3": -0.57, "I4": -0.55, "I5": -0.55, "N6": -1.1, "H7": 0.39, "H8": 0.38, "H9": 0.37}, "work_function_eV": {"clean": 3.17, "with_it": 3.89}, "d_band_centre_of_the_bonded_atoms_when_clean_eV": 0.79, "moment_of_the_cell_μB": 0.79, "largest_move_of_a_slab_atom_Å": 0.21, "wavenumbers_cm-1": "30i 28 35 39 48 73 76 86 89 93 95 101 103 146 181 208 225 236 352 559 611 1191 1567 1587 3316 3421 3442", "structure_Å": "Ti1 0.00 0.00 2.21; I2 -0.52 -4.05 2.73; I3 2.74 0.32 2.80; I4 -2.72 -0.43 2.78; I5 -0.37 2.64 2.84; N6 0.15 -1.02 4.24; H7 -0.60 -1.71 4.38; H8 1.04 -1.50 4.38; H9 0.07 -0.31 4.98; Ti(s) -0.37 2.13 -0.02; Ti(s) 2.19 0.41 -0.03; Ti(s) -2.09 -0.44 -0.03; Ti(s) 0.46 -2.19 -0.07; N(s) 0.05 -0.03 0.18; Ti(s) -1.20 -4.59 -0.05"}}, "run_times": ["a search for a fragment's poses with the learned potential PET-MAD (105 atoms): 511 s on 16 vCPUs (AMD EPYC).", "a search for a step's saddles with the learned potential PET-MAD (105 atoms): 774 s on 16 vCPUs (Intel Xeon).", "rev-vdW-DF2 search for a saddle and its ends in our DFT code, with the learned potential PET-MAD choosing the steps, 2 runs (105 atoms): 606 to 691 s each on 16 vCPUs (AMD EPYC).", "rev-vdW-DF2 relaxation of a slab in our DFT code (96 atoms): 72 s on 16 vCPUs (Intel Xeon).", "rev-vdW-DF2 single point on a slab in our DFT code, with a search for lower electronic states, 2 runs (96 atoms): 53 to 339 s each on 16 vCPUs (AMD EPYC, Intel Xeon).", "r²SCAN+rVV10 single point on a slab in our DFT code, with a search for lower electronic states (96 atoms): 141 s on 16 vCPUs (AMD EPYC).", "optB88-vdW single point on a slab in our DFT code, with a search for lower electronic states (96 atoms): 53 s on 16 vCPUs (AMD EPYC).", "RPBE single point on a slab in our DFT code, with a search for lower electronic states (96 atoms): 125 s on 16 vCPUs (Intel Xeon).", "searches for saddles and their ends with a learned potential, and not DFT (105 atoms): 27 s on one shared H100.", "rev-vdW-DF2 single point on a slab in our DFT code, with a search for lower electronic states (105 atoms): 338 s on 32 vCPUs (Intel Xeon).", "r²SCAN+rVV10 single point on a slab in our DFT code, with a search for lower electronic states (105 atoms): 620 s on 32 vCPUs (Intel Xeon).", "optB88-vdW single point on a slab in our DFT code, with a search for lower electronic states (105 atoms): 250 s on 32 vCPUs (Intel Xeon).", "RPBE single point on a slab in our DFT code, with a search for lower electronic states (105 atoms): 326 s on 32 vCPUs (Intel Xeon).", "rev-vdW-DF2 force constants of an adsorbate by finite differences in our DFT code, 2 runs (105 atoms): 748 to 881 s each on 16 vCPUs (AMD EPYC, Intel Xeon)."]}